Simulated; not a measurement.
{"formula": "C17H19IrOS", "space_group": "P-1", "property": "relaxed structure and formation energy", "method": {"name": "r²SCAN+rVV10", "program": "dft", "known_error": "On molecular and organic crystals with hydrogen in our tests, none with a Hubbard U, it put 14 formation energies 0.1 eV per atom below their measured enthalpies, and made volumes 5% too small, on average. Its competing phases and elements may have used any of our builds. Put on one zero, their energies agreed within 0.13 meV per atom in nine of ten, but about one magnetic run in fifty ended in another state."}, "notes": ["The values with spin–orbit coupling rest on a further run, with no atom moved. All the others leave it out.", "The hull is built from a list of measured and predicted phases of these elements, in the same method. Most of those were relaxed by a learned potential and then loosely by DFT, which in a few left the potential's cell as it was.", "In our tests the cohesive energies of 22 transition metals missed by 0.4 eV per atom on average, and a compound carries its elements' errors in proportion.", "The formation energy leaves out zero-point energy, which matters with so much hydrogen.", "The cohesive energy is relative to free atoms, and not to free molecules.", "An organic compound can lie far above the hull and still keep, since its bonds change only over high barriers.", "The groups are judged by their atoms' distances, and leave out bonds to metals.", "A label such as H1 counts that element's sites, in the structure's order.", "The formation energy is relative to fcc Ir, H₂ molecules, graphite, O₂ molecules and orthorhombic S₈.", "Our list of phases has no other structure of this formula, so none was compared.", "In a crystal of molecules, the gap in r²SCAN+rVV10 was typically 35 to 45% narrower than by G₀W₀ in our tests."], "structure": {"cell": {"a": 8.724, "b": 9.242, "c": 10.257, "alpha": 67.29, "beta": 77.24, "gamma": 73.31}, "sites": [["Ir", "2i", 0.11, 0.3155, 0.1156], ["H", "2i", 0.0781, 0.6219, 0.5433], ["H", "2i", 0.0967, 0.0016, 0.0364], ["H", "2i", 0.1068, 0.8166, 0.4418], ["H", "2i", 0.1514, 0.8317, 0.1872], ["H", "2i", 0.15, 1.045, 0.6954], ["H", "2i", 0.1832, 0.8706, 0.8472], ["H", "2i", 0.2242, 0.6938, 0.5818], ["H", "2i", 0.1938, 0.3841, 0.4066], ["H", "2i", 0.2602, 0.8585, 0.6763], ["H", "2i", 0.3003, 0.9289, 0.0672], ["H", "2i", 0.2874, 0.189, 0.5094], ["H", "2i", 0.3327, 0.3754, 0.5933], ["H", "2i", 0.3392, 0.5859, 0.1715], ["H", "2i", 0.3866, 0.2896, 0.3422], ["H", "2i", 0.3948, 0.5956, 0.3952], ["H", "2i", 0.4582, 0.3816, 0.0381], ["H", "2i", 0.4833, 0.0155, 0.1195], ["H", "2i", 0.4934, 0.9382, 0.3039], ["H", "2i", 0.4867, 0.8625, 0.796], ["C", "2i", 0.0043, 0.8823, 0.7276], ["C", "2i", 0.0194, 0.204, 0.3517], ["C", "2i", 0.0814, 0.3662, 0.7942], ["C", "2i", 0.1042, 0.7274, 0.5496], ["C", "2i", 0.1511, 0.0566, 0.2025], ["C", "2i", 0.1768, 0.949, 0.119], ["C", "2i", 0.1583, 0.915, 0.7369], ["C", "2i", 0.1914, 0.1991, 0.331], ["C", "2i", 0.2456, 0.3617, 0.8092], ["C", "2i", 0.2722, 0.1013, 0.2461], ["C", "2i", 0.2693, 0.2695, 0.4003], ["C", "2i", 0.2772, 0.3575, 0.9398], ["C", "2i", 0.3634, 0.3755, 0.6901], ["C", "2i", 0.4294, 0.3786, 0.9417], ["C", "2i", 0.4498, 0.0466, 0.2159], ["C", "2i", 0.4554, 0.6023, 0.1775], ["C", "2i", 0.4867, 0.6068, 0.3036], ["O", "2i", 0.0367, 0.3582, 0.6935], ["S", "2i", 0.0642, 0.6021, 0.0556]], "relaxed_in": "r²SCAN+rVV10", "before_relaxation": {"source": "a measured one from the Crystallography Open Database", "space_group": "P-1", "cell": {"a": 8.76, "b": 9.556, "c": 10.321, "alpha": 66.31, "beta": 77.21, "gamma": 72.57}, "sites": [["Ir", "2i", 0.1092, 0.3187, 0.1172], ["H", "2i", 0.0662, 0.6339, 0.5444], ["H", "2i", 0.0861, 0.0106, 0.0554], ["H", "2i", 0.101, 0.8039, 0.4524], ["H", "2i", 0.1516, 0.8597, 0.1886], ["H", "2i", 0.1754, 0.9996, 0.6705], ["H", "2i", 0.1771, 0.875, 0.8303], ["H", "2i", 0.204, 0.6862, 0.5809], ["H", "2i", 0.2095, 0.3643, 0.4036], ["H", "2i", 0.2539, 0.817, 0.6994], ["H", "2i", 0.2747, 0.9534, 0.0712], ["H", "2i", 0.2981, 0.1894, 0.4946], ["H", "2i", 0.3424, 0.3749, 0.6091], ["H", "2i", 0.3523, 0.5929, 0.1687], ["H", "2i", 0.3809, 0.2817, 0.3413], ["H", "2i", 0.405, 0.602, 0.3783], ["H", "2i", 0.4544, 0.3802, 0.0291], ["H", "2i", 0.4691, 0.0427, 0.1176], ["H", "2i", 0.483, 0.9403, 0.2829], ["H", "2i", 0.4961, 0.8828, 0.7811], ["C", "2i", 0.0072, 0.8696, 0.7253], ["C", "2i", 0.0224, 0.211, 0.3525], ["C", "2i", 0.0825, 0.3673, 0.7978], ["C", "2i", 0.0974, 0.7226, 0.5478], ["C", "2i", 0.1456, 0.0663, 0.2055], ["C", "2i", 0.1663, 0.9638, 0.1231], ["C", "2i", 0.1673, 0.8923, 0.732], ["C", "2i", 0.1959, 0.1995, 0.3306], ["C", "2i", 0.2463, 0.3643, 0.8119], ["C", "2i", 0.27, 0.1041, 0.2472], ["C", "2i", 0.2781, 0.2643, 0.3984], ["C", "2i", 0.278, 0.3598, 0.9418], ["C", "2i", 0.3654, 0.3765, 0.6942], ["C", "2i", 0.4301, 0.3783, 0.9447], ["C", "2i", 0.4466, 0.0461, 0.2138], ["C", "2i", 0.454, 0.606, 0.1734], ["C", "2i", 0.4856, 0.6094, 0.2989], ["O", "2i", 0.0398, 0.3554, 0.6995], ["S", "2i", 0.0648, 0.5971, 0.0563]]}}, "values": {"formation_energy_eV_per_atom": -0.093, "energy_above_hull_meV_per_atom": 151, "cohesive_energy_eV_per_atom": 4.94, "band_gap_eV": 2.06, "gap_is_direct": true, "least_direct_gap_eV": 2.06, "density_g_per_cm3": 2.12, "volume_Å3_per_atom": 9.3, "magnetic_order": "none", "formation_energy_with_spin_orbit_eV_per_atom": -0.092, "band_gap_with_spin_orbit_eV": 2.02, "least_direct_gap_with_spin_orbit_eV": 2.02, "covalent_groups_of_non_metals_per_formula_unit": {"C10H15": 1, "C7H4OS": 1}, "dimensions_of_bonding": 0, "is_polar": false, "nearest_neighbours_Å": {"H–C": 1.08, "C–O": 1.22, "C–C": 1.38, "C–S": 1.83, "Ir–C": 2.04}, "neighbours": {"Ir": "6 C at 2.04 to 2.29 Å and 2 S at 2.34 and 2.41 Å [2 more C at 3.01 to 3.04 Å]", "H1, H2, H3, H4, H5, H6, H7, H8, H9, H10, H11, H12, H13, H14, H15, H16, H17, H18 and H19": "1 C at 1.08 to 1.09 Å", "C1, C2, C5, C8 and C10": "3 C at 1.42 to 1.49 Å and 1 Ir at 2.16 to 2.29 Å", "C3": "1 O at 1.22 Å, 1 C at 1.46 Å (O–C–C 127°) and 1 S at 1.83 Å", "C4, C6, C7, C11 and C15": "3 H at 1.09 Å and 1 C at 1.49 Å", "C9": "3 C (1 at 1.40, 1 at 1.41 and 1 at 1.46 Å)", "C12": "2 C at 1.40 and 1.41 Å (116° apart) and 1 Ir at 2.04 Å", "C13, C14, C16 and C17": "1 H at 1.08 to 1.09 Å and 2 C at 1.38 to 1.40 Å (C–C–C 119 to 122°)", "O": "1 C at 1.22 Å", "S": "1 C at 1.83 Å and 2 Ir at 2.34 and 2.41 Å"}, "shortest_distances_of_other_pairs_Å": {"Ir–Ir": 3.6}, "lowest_mixture_of_other_formulas": [{"formula": "CH4", "space_group": "I-43m", "share_of_atoms": 0.545, "formation_energy_eV_per_atom": -0.258, "structure_is_from": "the Materials Project"}, {"formula": "C", "share_of_atoms": 0.327}, {"formula": "H2O", "space_group": "R-3", "share_of_atoms": 0.077, "formation_energy_eV_per_atom": -1.067, "structure_is_from": "the Materials Project"}, {"formula": "Ir2S3", "space_group": "Pbcn", "share_of_atoms": 0.043, "formation_energy_eV_per_atom": -0.517, "structure_is_from": "the Materials Project"}, {"formula": "Ir", "share_of_atoms": 0.009}], "energy_above_that_mixture_meV_per_atom": 151}, "measured": ["Measured at 100 K: a = 8.760 Å, b = 9.556 Å, c = 10.321 Å, α = 66.31°, β = 77.21° and γ = 72.57° (Frasco et al., Organometallics, 2015; COD 4085106). The relaxed volume is 3.3% smaller. In the measured cell, the relaxed fractional coordinates put every atom but H within 0.23 Å of its measured place, and every H within 0.56 Å. A measured place of H is often rough, above all where it was found with X-rays, which hardly see H and put it too near the atom that it is bonded to."], "notes_on_the_results": {"notes": ["DFT reaches this structure both by itself and after a learned potential has taken the relaxation's first steps. No distortion of lower symmetry was looked for, except any that an order of spins or orbitals brings, so the crystal may be unstable against one.", "The strongest bonds, judged by their lengths, form separate Ir₂H₃₈C₃₄O₂S₂ groups, and the shortest contact between those is H–H at 2.00 Å. Between atoms other than H it is C–C at 3.35 Å.", "No moments survive from a start with parallel spins.", "The band gap is direct, at Γ. The conduction bands are as low at a point near k = (0.2, 0.12, 0.25), to within 0.01 eV. Here k is in the reciprocal axes of the conventional cell."]}, "run_times": {"relaxation_and_ground_state": ["The learned potential PET-MAD, first guess at the structure, which DFT may not use (78 atoms): 46 s on 4 vCPUs (Intel Xeon).", "r²SCAN+rVV10 single point, 3 runs (78 atoms): from 10 s (12 k-points) to 21 s (18 k-points, spin-polarised) on 16 vCPUs (AMD EPYC), summing to 49 s.", "r²SCAN+rVV10 relaxation, 3 runs (78 atoms): from 45 s (64 k-points, 2 steps) to 84 s (12 k-points, 16 steps) on 16 vCPUs, summing to 3.0 min.", "r²SCAN+rVV10 single point with band energies, 2 runs (78 atoms, 18 k-points): 20 s (bands at 30 k-points) and 30 s (bands at 68 k-points) on 16 vCPUs (AMD EPYC).", "r²SCAN+rVV10+SOC single point with band energies (78 atoms, 12 k-points, bands at 12 k-points): 21 s on 16 vCPUs (AMD EPYC).", "Together these used 83 vCPU-minutes."]}}